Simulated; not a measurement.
{"formula": "CaBiO3", "space_group": "P2_1/c", "property": "phonon spectrum", "method": {"name": "harmonic phonons by finite displacements in r²SCAN", "program": "Our DFT code for the forces and phonopy 4.13 for the interpolation, with our own scripts for the force constants and sums", "known_error": "In our tests of r²SCAN, 11 of 136 crystals with a measured structure had an imaginary mode, and in 7 crystals whose lowest mode was at 20i to 73i cm⁻¹, VASP's lay within 9 cm⁻¹ of it."}, "notes": ["The force constants are from frozen waves at 8 distinct wavevectors, on a superlattice that is at least 11 Å across.", "The LO–TO splitting is from Born charges and ε∞ found by perturbation theory in our DFT code with r²SCAN.", "The optical frequencies at Γ are without the shift of the longitudinal modes.", "The zone's boundary is listed only where a wave doubles the cell.", "The dispersion's lines are in the reciprocal axes of the conventional cell, and run from Γ up to the wave that doubles the primitive cell. A point with * is interpolated, which is least sure for the lowest branches, and can make a real mode imaginary. At ζ = 0 the longitudinal modes have their shift for that direction.", "A negative frequency is an imaginary one.", "Wavevectors q are in the reciprocal axes of the conventional cell.", "The vibrations are calculated without spin–orbit coupling, which can shift them with such heavy atoms.", "The remaining notes are on the crystal's structure and ground state.", "With spin–orbit coupling a gap in r²SCAN is usually too narrow, so it needn't be nearer the real one than the gap without."], "caution": "Some of these results are doubtful; see the notes after them.", "values": {"has_imaginary_modes": true, "most_imaginary_frequency_cm-1": -67, "most_imaginary_at": "q = (1/2, 0, 0)", "highest_frequency_cm-1": 597, "optical_frequencies_at_gamma_cm-1": [-44, 45, 65, 79, 79, 85, 99, 101, 106, 116, 125, 130, 137, 137, 159, 167, 172, 173, 176, 200, 204, 206, 213, 228, 246, 249, 250, 252, 252, 256, 279, 280, 284, 286, 294, 328, 338, 340, 352, 369, 371, 382, 390, 391, 416, 418, 427, 454, 462, 463, 468, 477, 493, 494, 553, 554, 573], "highest_longitudinal_frequency_at_gamma_cm-1": 582, "frequencies_at_zone_boundary_cm-1": {"q = (1/2, 0, 0)": [-67, 5, 55, 72, 73, 74, 82, 83, 87, 95, 99, 99, 110, 116, 117, 131, 140, 140, 172, 173, 191, 200, 202, 203, 203, 210, 211, 221, 231, 258, 258, 259, 264, 268, 279, 303, 304, 312, 337, 340, 343, 346, 354, 356, 357, 376, 382, 387, 409, 428, 436, 444, 488, 492, 511, 514, 550, 555, 571, 574], "q = (0, 1/2, 1/2)": [-31, -31, 64, 64, 65, 65, 83, 83, 89, 89, 102, 102, 115, 115, 136, 136, 142, 142, 171, 171, 189, 189, 197, 197, 220, 220, 228, 228, 238, 238, 243, 243, 274, 274, 299, 299, 308, 308, 340, 340, 352, 352, 356, 356, 362, 362, 387, 387, 410, 410, 425, 425, 486, 486, 523, 523, 550, 550, 573, 573], "q = (1/2, 1/2, 1/2)": [-28, -28, 63, 63, 67, 67, 79, 79, 85, 85, 92, 92, 116, 116, 136, 136, 145, 145, 163, 163, 175, 175, 187, 187, 203, 203, 219, 219, 243, 243, 273, 273, 287, 287, 292, 292, 304, 304, 334, 334, 340, 340, 361, 361, 383, 383, 410, 410, 437, 437, 453, 453, 475, 475, 480, 480, 558, 558, 588, 588], "q = (1/2, 0, 1/2)": [-20, -20, 44, 44, 66, 66, 71, 71, 97, 97, 103, 103, 116, 116, 134, 134, 142, 142, 174, 174, 187, 187, 199, 199, 213, 213, 225, 225, 241, 241, 247, 247, 271, 271, 278, 278, 322, 322, 334, 334, 348, 348, 354, 354, 374, 374, 406, 406, 417, 417, 450, 450, 469, 469, 511, 511, 552, 552, 578, 578], "q = (0, 1/2, 0)": [29, 29, 56, 56, 69, 69, 72, 72, 95, 95, 105, 105, 116, 116, 127, 127, 148, 148, 164, 164, 176, 176, 206, 206, 222, 222, 229, 229, 242, 242, 246, 246, 266, 266, 281, 281, 326, 326, 331, 331, 345, 345, 366, 366, 367, 367, 404, 404, 415, 415, 430, 430, 472, 472, 522, 522, 550, 550, 580, 580], "q = (0, 0, 1/2)": [32, 32, 48, 48, 58, 58, 75, 75, 101, 101, 115, 115, 123, 123, 125, 125, 149, 149, 163, 163, 180, 180, 202, 202, 211, 211, 231, 231, 250, 250, 259, 259, 262, 262, 287, 287, 292, 292, 337, 337, 361, 361, 381, 381, 384, 384, 397, 397, 436, 436, 461, 461, 472, 472, 494, 494, 552, 552, 563, 563], "q = (1/2, 1/2, 0)": [50, 50, 67, 67, 76, 76, 80, 80, 88, 88, 93, 93, 101, 101, 119, 119, 146, 146, 155, 155, 169, 169, 193, 193, 222, 222, 228, 228, 238, 238, 270, 270, 286, 286, 290, 290, 304, 304, 333, 333, 346, 346, 354, 354, 381, 381, 413, 413, 432, 432, 449, 449, 475, 475, 487, 487, 562, 562, 580, 580]}, "dispersion_cm-1": {"(ζ, 0, 0)": {"ζ = 0": [-20, 0, 0, 0, 45, 65, 79, 79, 85, 99, 101, 107, 123, 125, 130, 137, 142, 167, 172, 173, 176, 190, 200, 204, 206, 213, 229, 246, 250, 252, 252, 256, 262, 279, 280, 286, 291, 296, 338, 340, 352, 352, 371, 382, 390, 391, 402, 416, 418, 430, 454, 462, 463, 477, 493, 494, 553, 554, 573, 576], "ζ = 1/4*": [-52, 42, 46, 56, 59, 62, 76, 79, 85, 93, 99, 114, 118, 127, 129, 133, 145, 147, 152, 169, 178, 192, 198, 205, 213, 218, 233, 240, 241, 244, 256, 259, 261, 264, 275, 293, 297, 308, 338, 344, 348, 349, 357, 363, 379, 399, 402, 403, 419, 422, 437, 447, 472, 480, 507, 508, 547, 557, 572, 573], "ζ = 1/2": [-67, 5, 55, 72, 73, 74, 82, 83, 87, 95, 99, 99, 110, 116, 117, 131, 140, 140, 172, 173, 191, 200, 202, 203, 203, 210, 211, 221, 231, 258, 258, 259, 264, 268, 279, 303, 304, 312, 337, 340, 343, 346, 354, 356, 357, 376, 382, 387, 409, 428, 436, 444, 488, 492, 511, 514, 550, 555, 571, 574]}, "(0, ζ, 0)": {"ζ = 0": [-44, 0, 0, 0, 48, 67, 79, 79, 86, 99, 101, 106, 116, 125, 132, 137, 145, 159, 171, 173, 174, 176, 200, 204, 206, 213, 228, 246, 249, 250, 252, 256, 275, 279, 280, 284, 294, 313, 328, 340, 352, 364, 369, 371, 382, 391, 392, 418, 423, 427, 462, 463, 468, 477, 493, 494, 553, 554, 573, 582], "ζ = 1/4*": [34, 36, 44, 52, 59, 64, 69, 78, 89, 90, 101, 104, 112, 121, 133, 134, 141, 152, 161, 166, 180, 194, 197, 200, 214, 219, 229, 235, 244, 245, 249, 256, 269, 274, 276, 286, 307, 319, 335, 338, 341, 360, 365, 376, 380, 386, 389, 407, 423, 425, 434, 437, 467, 470, 512, 514, 549, 558, 577, 582], "ζ = 1/2": [29, 29, 56, 56, 69, 69, 72, 72, 95, 95, 105, 105, 116, 116, 127, 127, 148, 148, 164, 164, 176, 176, 206, 206, 222, 222, 229, 229, 242, 242, 246, 246, 266, 266, 281, 281, 326, 326, 331, 331, 345, 345, 366, 366, 367, 367, 404, 404, 415, 415, 430, 430, 472, 472, 522, 522, 550, 550, 580, 580]}, "(0, 0, ζ)": {"ζ = 0": [0, 0, 0, 45, 63, 65, 79, 85, 86, 99, 101, 107, 125, 130, 136, 137, 155, 167, 169, 172, 173, 176, 200, 204, 206, 217, 228, 246, 250, 252, 252, 256, 257, 279, 280, 284, 286, 309, 338, 340, 352, 366, 371, 372, 382, 390, 391, 416, 418, 454, 462, 463, 465, 477, 493, 494, 549, 553, 554, 573], "ζ = 1/4*": [23, 24, 37, 49, 57, 58, 71, 81, 94, 98, 102, 120, 123, 124, 131, 138, 151, 154, 166, 168, 177, 183, 190, 208, 215, 218, 220, 240, 250, 251, 255, 259, 260, 268, 282, 287, 289, 304, 334, 346, 350, 367, 372, 379, 385, 387, 389, 410, 423, 451, 457, 463, 470, 475, 493, 494, 550, 553, 557, 569], "ζ = 1/2": [32, 32, 48, 48, 58, 58, 75, 75, 101, 101, 115, 115, 123, 123, 125, 125, 149, 149, 163, 163, 180, 180, 202, 202, 211, 211, 231, 231, 250, 250, 259, 259, 262, 262, 287, 287, 292, 292, 337, 337, 361, 361, 381, 381, 384, 384, 397, 397, 436, 436, 461, 461, 472, 472, 494, 494, 552, 552, 563, 563]}}, "density_of_states": {"bin_width_cm-1": 40, "percent_of_modes": [2, 9, 11, 8, 8, 9, 9, 6, 9, 6, 6, 5, 4, 3, 4], "percent_imaginary": 1.0}, "mean_frequency_cm-1": null, "zero_point_energy_meV_per_atom": null, "vibrational_entropy_J_per_K_mol_atoms": null, "isochoric_heat_capacity_J_per_K_mol_atoms": null}, "structure": {"cell": {"a": 5.744, "b": 6.015, "c": 10.08, "beta": 124.4}, "sites": [["Ca", "4e", 0.2279, 0.0565, 0.7443], ["Bi", "2a", 0, 0, 0], ["Bi", "2d", 0.5, 0, 0.5], ["O", "4e", 0.1396, 0.1805, 0.4396], ["O", "4e", 0.2457, 0.7087, 0.4212], ["O", "4e", 0.397, 0.0693, 0.265]], "relaxed_in": "r²SCAN", "starting_structure": "a calculated one from the Materials Project"}, "ground_state": {"method": "r²SCAN", "program": "our DFT code", "energy_above_hull_meV_per_atom": 20, "magnetic_order": "none"}, "notes_on_the_results": {"notes": ["There are imaginary modes at 5 of the 8 wavevectors that were calculated. The lowest calculated mode is 67i cm⁻¹ at q = (1/2, 0, 0). It has 73% of its kinetic energy on O, 14% on Ca and 13% on Bi. O moves furthest. So the crystal would distort at 0 K, unless zero-point motion prevents it. Heat can make such a structure stable, which harmonic phonons can't show.", "The sums over the modes don't count as values, since they need every mode to be real. With every imaginary mode, which is 1.0% of all, taken as a real one of the same size, the sums over the zone give a mean frequency of 266 cm⁻¹, a zero-point energy of 49.4 meV per atom, and at 298 K an entropy of 26.4 and a heat capacity of 21.2 J/(K·mol of atoms). The lowest gap in the spectrum runs from 523 to 544 cm⁻¹.", "The remaining notes are on the crystal's structure and ground state.", "The crystal lies 20 meV per atom above another structure of this formula, one from OQMD in space group R3.", "At its size, the gap in r²SCAN is typically 20 to 40% too narrow, by our tests, and can be under half the real one."]}, "run_times": {"this_property": ["Our DFT code, r²SCAN single point (20 atoms, 96 k-points): 32 s on 4 vCPUs (AMD EPYC).", "Our DFT code, r²SCAN single point, 144 runs: from 13 s (20 atoms, 96 k-points) to 49 s (40 atoms, 48 k-points) on 16 vCPUs (AMD EPYC), summing to 80 min.", "Our DFT code, r²SCAN DFPT permittivity and Born charges with their ground state (20 atoms, 60 k-points, further k-points of its own for the field's response): 49 s on 16 vCPUs (AMD EPYC).", "phonopy, phonon spectrum and thermal properties from given force constants (20 atoms): 18 s on 4 vCPUs (Intel Xeon).", "phonopy, phonon density of states from given force constants (20 atoms): 5 s on 4 vCPUs (Intel Xeon).", "phonopy, phonon dispersion from given force constants (20 atoms): 2 s on 4 vCPUs (Intel Xeon).", "Together these used 21 vCPU-hours."]}}